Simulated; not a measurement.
{"formula": "Tl2BaTiS4", "space_group": "Pmn2_1", "property": "Bader charges", "method": {"name": "r²SCAN+rVV10, with Bader's analysis of the density", "program": "our DFT code", "known_error": "In our tests on over 100 crystals, our DFT code's and VASP's mean charges of an element differed by 0.01 e in the median, and by about 0.3 e at most, in perchlorates, where our DFT code's match a calculation with all the electrons."}, "notes": ["Sites are numbered by element in the order of the structure's list, and are given only where an element's atoms differ by 0.05 e or more.", "A Bader charge is not an oxidation state: in a salt it's usually smaller, and in an alloy it also counts how the atoms share the space.", "Our own script averages the atoms' charges, and gives any maximum of the density on a bond between two like atoms of a non-metal or metalloid to those atoms.", "The values leave out spin–orbit coupling.", "The remaining notes are on the crystal's structure and ground state.", "The gap in r²SCAN+rVV10 is typically 20 to 30% too narrow, by our tests.", "With spin–orbit coupling a gap in r²SCAN+rVV10 is usually too narrow, so it needn't be nearer the real one than the gap without."], "structure": {"cell": {"a": 8.256, "b": 9.588, "c": 6.189}, "sites": [["Tl", "4b", 0.2001, 0.1376, 0], ["Ba", "2a", 0, 0.4108, 0.4735], ["Ti", "2a", 0, 0.7111, 0.9091], ["S", "2a", 0, 0.4775, 0.9746], ["S", "2a", 0, 0.7269, 0.5438], ["S", "4b", 0.2355, 0.8183, 1.003]], "relaxed_in": "r²SCAN+rVV10", "starting_structure": "a calculated one from the Alexandria database"}, "values": {"mean_charges_e": {"Tl": 0.58, "Ba": 1.52, "Ti": 1.79, "S": -1.12}, "charges_of_unlike_sites_e": {"S1": -1.22, "S2": -1.04, "S3": -1.11}, "mean_basin_volumes_Å3": {"Tl": 31.7, "Ba": 29.6, "Ti": 10.4, "S": 35.1}}, "ground_state": {"method": "r²SCAN+rVV10", "program": "our DFT code", "energy_above_hull_meV_per_atom": 91, "magnetic_order": "none"}, "run_times": {"this_property": ["Our DFT code, r²SCAN+rVV10 single point with Bader charges (16 atoms, 72 k-points): 2.5 min on 4 vCPUs (Intel Xeon)."]}}